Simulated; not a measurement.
{"formula": "Li3SmSb2", "space_group": "P-3m1", "property": "doping limits", "method": {"name": "r²SCAN supercells of the charged native defects, at one k-point, corrected for their size, and set against HSE06's band edges", "program": "VASP 6.6.1, with our DFT code for the band edges and the permittivity, and pydefect 0.10.1 for the correction", "known_error": "Where two crystals' limits differed by 0.75 eV or more, the one with the lower value had reached the higher measured carrier density in 26 of 26 p-type pairs, mostly against three oxides, and 36 of 47 n-type ones, and in wide gaps the limits can be too hopeful by 0.7 eV or more."}, "notes": ["A limit is the Fermi level at which the first of these native defects costs nothing, and says nothing of whether a dopant dissolves or is shallow.", "The remaining notes are on the crystal's structure and ground state.", "Sm is calculated as trivalent, with its 4f electrons held in the core, so their moment and levels are left out. Its PAW file is pslibrary's, regenerated with an added f projector that was set by agreement with VASP.", "The ground state's values with spin–orbit coupling are our DFT code's without it, plus the changes that VASP finds in r²SCAN, since our DFT code can't add it with our PAW files that hold 4f electrons in the core."], "caution": "The crystal's structure or ground state is in some doubt; see the notes after the results.", "structure": {"cell": {"a": 4.567, "c": 7.279}, "sites": [["Li", "1a", 0, 0, 0], ["Li", "2d", "1/3", "2/3", 0.1463], ["Sm", "1b", 0, 0, 0.5], ["Sb", "2d", "1/3", "2/3", 0.7526]], "relaxed_in": "r²SCAN", "starting_structure": "a calculated one from the Materials Project"}, "values": {"p_type_limit_above_valence_band_eV": -1.1, "n_type_limit_below_conduction_band_eV": -0.78, "growth_for_these_limits": "the best for each doping"}, "ground_state": {"method": "r²SCAN", "program": "our DFT code", "energy_above_hull_meV_per_atom": 0, "magnetic_order_without_4f_moments": "none"}, "notes_on_the_results": {"notes": ["The limits are from vacancies of Li, Sm and Sb; interstitial Li, Sm and Sb; the antisites Sb on Li, Sb on Sm, Li on Sb, Sm on Sb, Sm on Li and Li on Sm. Net charges are in brackets, with any spin. With its electrons paired, each is taken at its usual charges, or, if it has none, at growing charges of both signs, up to one that is too great for it, and beyond 4 only as far as its ions' full charges lead. Unpaired electrons are tried where one of those states has a level for them. A listed state needn't be the defect's stable one anywhere in the gap, and at a high charge may include carriers that the host traps beside it. The supercell has 54 atoms, and its images lie 10.7 Å apart. There, at one mean-value k-point, away from Γ, VASP relaxed 82 defect structures with PBEsol, and then, with r²SCAN, each defect's best at each charge that it held. A relaxation stops, often at its first step in the second functional, once it is predicted to gain under 4 meV more in the first or 8 meV in the second, and that gain is counted. One that runs out of steps may have up to 50 meV left. The size correction (after Kumagai and Oba) uses a static permittivity of 26 to 29 by axis, from our DFT code's perturbation theory with r²SCAN. That functional gives this crystal next to no gap, so the permittivity is a rough one, from a coarse k-mesh that avoids the points of high symmetry, and with the response to a field in HSE06.", "Aligned by the mean electrostatic potential, HSE06's valence-band top lies 0.13 eV below r²SCAN's, and its conduction-band bottom 0.01 eV below r²SCAN's, whose bands overlap by 0.04 eV with the supercell's settings. Since its bands meet or nearly do, r²SCAN's edges needn't be the same states as HSE06's, so whatever rests on them is rough. Spin–orbit coupling is left out, and may narrow that gap by up to a few tenths of an eV. The 4f electrons of Sm are held in the core, so any band edge, level or trapping that they would bring is left out. The chemical potentials are bounded by the crystal's competing phases, calculated in our DFT code with r²SCAN at 0 K. Any lower form of its own formula is ignored.", "p-type limit: −1.10 eV, counted from the valence-band top into the gap, and so inside the band. Only with the Fermi level there would Sb on Li (2+) and Sm on Li (2+) cost nothing. This is in the growth that favours p-type doping most, with chemical potentials, counted from the elements at 0 K, of −0.92 eV for Li, −2.79 eV for Sm and −0.20 eV for Sb, in equilibrium with solid Li₃Sb from the Materials Project.", "In that growth, with the Fermi level at the valence-band top, the formation energies, in the order in which the donors would pin it, are 2.20 eV for Sb on Li (2+), 2.20 eV for Sm on Li (2+), 3.86 eV for interstitial Sm (3+), 1.36 eV for interstitial Li (+), 4.51 eV for Li on Sb (2+), 3.11 eV for the Sb vacancy (+), 3.66 eV for interstitial Sb (+), 7.89 eV for Sm on Sb (2+), 4.27 eV for Li on Sb (+, spin 1/2) and 7.55 eV for Sm on Sb (+, spin 1/2). Where a defect costs more at a greater charge, by these energies it never takes that charge with the Fermi level in the gap. Sb on Li (2+) has 6 Li at 2.92 Å, 6 Sb at 3.24 Å and 2 Sm at 3.72 Å, where Li had 6 Li at 2.84 Å, 6 Sb at 3.19 Å and 2 Sm at 3.64 Å.", "n-type limit: −0.78 eV, counted from the conduction-band bottom into the gap, and so inside the band. Only with the Fermi level there would the Li vacancy (−) cost nothing. This is in the growth that favours n-type doping most, with chemical potentials, counted from the elements at 0 K, of −0.10 eV for Li, −0.33 eV for Sm and −2.66 eV for Sb, in equilibrium with solid Li₃Sb from the Materials Project and solid LiSmSb from OQMD. The limit depends on how stable solid LiSmSb really is, for which only a predicted structure was used.", "In that growth, with the Fermi level at the conduction-band bottom, the formation energies, in the order in which the acceptors would pin it, are 0.78 eV for the Li vacancy (−), 2.10 eV for Li on Sm (2−), 3.98 eV for the Sm vacancy (3−), 6.22 eV for Sb on Li (2−), 5.95 eV for interstitial Sb (−) and 5.97 eV for Sb on Li (−, spin 1/2). Where a defect costs more at a greater charge, by these energies it never takes that charge with the Fermi level in the gap. Around the Li vacancy (−), its 6 nearest Li (at first 2.84 Å away) move about 0.15 Å inwards, and its 6 nearest Sb (at first 3.19 Å away) move about 0.05 Å outwards.", "The Sb vacancy (3+), the Sb vacancy (2+), interstitial Sb (3+), interstitial Sb (2+), Sb on Li (4+), Sb on Li (3+), Sb on Sm (2+), Sb on Sm (+), Li on Sb (4+), Li on Sb (3+), Sm on Sb (4+) and Sm on Sb (3+) are left out, since each doesn't hold that charge here, and takes electrons from the valence band or from distant atoms. The Sb vacancy (3−), the Sb vacancy (−), the Sb vacancy (2−), interstitial Sb (3−), interstitial Sb (2−), Sb on Li (4−), Sb on Li (3−), Sb on Sm (2−), Sb on Sm (−), Li on Sb (2−), Li on Sb (−), Sm on Sb (2−) and Sm on Sb (−) are left out, since each doesn't hold that charge here, and gives electrons to the conduction band or to distant atoms. Whether a defect holds a charge was tested only in PBEsol or r²SCAN, so a state that is left out might be held with the Fermi level between r²SCAN's band edge and HSE06's. The p-type limit lies beyond r²SCAN's own band edge, so such a state could pin the Fermi level sooner. Far inside a band, a charge state that wasn't calculated can form first. So may one that the defect doesn't hold at the band's edge. Such a limit can therefore be too hopeful, by up to about 1 eV.", "The remaining notes are on the crystal's structure and ground state.", "The ground state's bands, in r²SCAN, touch or overlap only slightly, and that functional can close a real gap."]}, "run_times": {"this_property": ["Our DFT code, r²SCAN single point, 2 runs (6 atoms): 6 s (100 k-points) and 9 s (320 k-points) on 4 vCPUs (Intel Xeon).", "Our DFT code, HSE06 single point (6 atoms, 144 k-points): 17 s on 16 vCPUs (AMD EPYC).", "Our DFT code, r²SCAN single point with band energies (6 atoms, 196 k-points, bands at 4 k-points): 7 s on 4 vCPUs (Intel Xeon).", "Our DFT code, r²SCAN DFPT permittivity and Born charges with their ground state, stopped by an error (6 atoms, 75 k-points): 41 s on 16 vCPUs (Intel Xeon).", "Our DFT code, HSE06 DFPT permittivity and Born charges with their ground state (6 atoms, 75 k-points): 8.2 min on 16 vCPUs (AMD EPYC).", "Our DFT code, r²SCAN DFPT Γ-point phonons with their ground state (6 atoms, 75 k-points): 5.8 min on 4 vCPUs (Intel Xeon).", "pydefect, finite-size charge corrections, 98 runs: 2 to 5 s each on 4 vCPUs, summing to 4.1 min.", "Its runs, timed or not, include those on the perfect crystal, and any on an element, but not those behind its hull of competing phases."]}}